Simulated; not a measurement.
{"formula": "Ba2PdCu", "space_group": "R3m", "property": "optical response and colour of a metal", "method": {"name": "r²SCAN+rVV10", "program": "dft", "known_error": "In our tests on 21 metals, its reflectance near 633 nm missed the measured one by 4 percentage points in the median, but by 19 to 28 in copper, TiN and AuAl₂, and in an earlier test by 38 in VN."}, "notes": ["The spectrum is that of independent particles, without local fields or spin–orbit coupling. The free electrons' damping isn't calculated, but taken as 0.1 eV. The transitions between bands are smeared by 0.1 eV, and their lifetimes, which would smooth peaks and dips, are left out.", "A reflectance is a flat surface's at normal incidence, and the colour is that of its mirror reflection in daylight. They and ε are means over polarisations. The film is free-standing and has that mean ε, and the sunlight is AM1.5G. The sphere is far smaller than the wavelength, and a value for a range is a mean over photon energy. The dip is the lowest clear local minimum from 390 to 750 nm, and its place is only rough.", "r²SCAN+rVV10 puts the filled d bands of Cu too high, so any transitions from them begin too low, in a true metal by some tenths of an eV. Local fields would change ε most for light polarised perpendicular to its layers.", "The lowest plasmon is taken as the first energy at which ε₁ rises through zero with an ε₂ under 2, or under 5 if that zero is sharp. The strongest peak of energy loss can lie far higher."], "values": {"unscreened_plasma_energy_of_free_electrons_eV": 3.37, "least_unscreened_plasma_energy_over_polarisations_eV": 3.1, "polarisation_of_plasmon_and_onset": "across c", "lowest_plasmon_eV": 6.04, "interband_onset_eV": null, "reflectance_percent": {"450 nm": 41, "550 nm": 38, "633 nm": 44, "650 nm": 44}, "permittivity_at_633_nm": {"ε1": -0.92, "ε2": 9.7}, "dip_in_reflectance": {"wavelength_nm": 500, "reflectance_percent": 34}, "interband_ε2": {"0.5 eV": 20, "0.75 eV": 23, "1 eV": 15, "1.25 eV": 13, "1.5 eV": 12, "2 eV": 9.3, "3 eV": 6.3, "5 eV": 2.7}, "plasmonic_quality_−ε1/ε2_at_633_nm": 0.09, "colour_CIELAB": {"L*": 69, "a*": 7, "b*": -1, "C*": 7}, "sunlight_absorbed_by_an_opaque_piece_percent": 53, "daylight_through_a_10_nm_film_percent": 46, "width_of_hyperbolic_range_eV": 0.0, "absorption_of_a_small_sphere_in_water_um2_per_um3": {"400 to 700 nm": 26, "700 to 1350 nm": 11}, "mean_interband_ε2_from_800_to_2500_nm": 17}, "structure": {"cell": {"a": 4.487, "c": 24.884}, "sites": [["Ba", "3a", 0, 0, 0], ["Ba", "3a", 0, 0, 0.1631], ["Pd", "3a", 0, 0, 0.4146], ["Cu", "3a", 0, 0, 0.7483]], "relaxed_in": "r²SCAN+rVV10", "starting_structure": "a calculated one from the Alexandria database"}, "ground_state": {"method": "r²SCAN+rVV10", "program": "dft", "energy_above_hull_meV_per_atom": 14, "magnetic_order": "none"}, "notes_on_the_results": {"notes": ["The free electrons' plasma energy is 3.37 eV (3.5 across c and 3.1 along c). The plasmon is given for light polarised across c, where the crystal conducts best. That polarisation's ε₁ first rises through zero at 1.41 eV, but with an ε₂ of 13 that is too damped to count as a plasmon. The lowest zero that is sharp, or has little loss, is the plasmon at 6.04 eV. By axis, the lowest plasmons are: 6.04 eV (a zero at 1.41 eV is too damped) across c and 7.43 eV (a zero at 1.69 eV is too damped) along c.", "Up to 8 eV, the mean ε₂ of the transitions between bands has a local peak of 24 at 0.7 eV. For light polarised across c, the ε₂ of the transitions between bands is already over 1 at 0.3 eV, the lowest energy that is looked at, so no onset is given. A clear window, in which it stays under 1 just above the plasmon, is looked for only where the plasmon lies under 5 eV.", "At 633 nm, depending on the polarisation, it reflects 46% across c and 40% along c, a contrast of 6 points.", "Between 0.5 and 5 eV, a small sphere of it in water absorbs with its most prominent peak at 4.56 eV, where its cross-section for each volume is 120 μm² per μm³ and ε is −2.1 + 2.4i for the polarisation that absorbs most. The sphere's plasmon needs ε₁ near −3.5 and a small ε₂.", "From 2.54 eV to 4.50 eV, ε₁ is negative for one polarisation and positive for another, and that is the widest of several such stretches. But to count as hyperbolic it has to be larger in size than ε₂ in both, and no such range is 0.05 eV wide. Within that stretch it comes nearest at 2.96 eV, where ε is −3.7 + 6.9i across c and 3.7 + 5.8i along c."]}, "run_times": {"this_property": ["r²SCAN+rVV10 single point with independent-particle optics (4 atoms, 400 k-points, 54 empty bands, k·p interpolation between the k-points): 8.4 min on 4 vCPUs (AMD EPYC)."]}}